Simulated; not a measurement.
{"formula": "V4ZnGaC2", "space_group": "P-6m2", "property": "optical response and colour of a metal", "method": {"name": "r²SCAN", "program": "dft", "known_error": "In our tests on 21 metals, its reflectance near 633 nm missed the measured one by 4 percentage points in the median, but by 19 to 28 in copper, TiN and AuAl₂, and in an earlier test by 38 in VN."}, "notes": ["The spectrum is that of independent particles, without local fields or spin–orbit coupling. The free electrons' damping isn't calculated, but taken as 0.1 eV. The transitions between bands are smeared by 0.1 eV, and their lifetimes, which would smooth peaks and dips, are left out.", "A reflectance is a flat surface's at normal incidence, and the colour is that of its mirror reflection in daylight. They and ε are means over polarisations. The film is free-standing and has that mean ε, and the sunlight is AM1.5G. The sphere is far smaller than the wavelength, and a value for a range is a mean over photon energy. The dip is the lowest clear local minimum from 390 to 750 nm, and its place is only rough.", "The lowest plasmon is taken as the first energy at which ε₁ rises through zero with an ε₂ under 2, or under 5 if that zero is sharp. The strongest peak of energy loss can lie far higher. Over 8 eV ε₁ often grazes zero, so the plasmon can be many eV wide, and another zero could have counted. Its energy hasn't been tested against measurement."], "values": {"unscreened_plasma_energy_of_free_electrons_eV": 2.82, "least_unscreened_plasma_energy_over_polarisations_eV": 1.75, "polarisation_of_plasmon_and_onset": "across c", "lowest_plasmon_eV": 14.34, "interband_onset_eV": null, "reflectance_percent": {"450 nm": 52, "550 nm": 54, "633 nm": 50, "650 nm": 51}, "permittivity_at_633_nm": {"ε1": 5.3, "ε2": 20}, "dip_in_reflectance": {"wavelength_nm": 410, "reflectance_percent": 46}, "interband_ε2": {"0.5 eV": 53, "0.75 eV": 41, "1 eV": 39, "1.25 eV": 29, "1.5 eV": 22, "2 eV": 19, "3 eV": 14, "5 eV": 10}, "colour_CIELAB": {"L*": 77, "a*": -3, "b*": 1, "C*": 3}, "sunlight_absorbed_by_an_opaque_piece_percent": 45, "daylight_through_a_10_nm_film_percent": 21, "width_of_hyperbolic_range_eV": 0.0, "absorption_of_a_small_sphere_in_water_um2_per_um3": {"400 to 700 nm": 13, "700 to 1350 nm": 5.1}, "mean_interband_ε2_from_800_to_2500_nm": 36}, "structure": {"cell": {"a": 2.912, "c": 12.869}, "sites": [["V", "2g", 0, 0, 0.3364], ["V", "2h", "1/3", "2/3", 0.1671], ["Zn", "1a", 0, 0, 0], ["Ga", "1d", "1/3", "2/3", 0.5], ["C", "2i", "2/3", "1/3", 0.2501]], "relaxed_in": "r²SCAN", "starting_structure": "a calculated one from the Open Quantum Materials Database"}, "ground_state": {"method": "r²SCAN", "program": "dft", "energy_above_hull_meV_per_atom": 3, "magnetic_order": "none"}, "notes_on_the_results": {"notes": ["The free electrons' plasma energy is 2.82 eV (3.2 across c and 1.7 along c). The plasmon is given for light polarised across c, where the crystal conducts best. That polarisation's ε₁ first rises through zero at 0.44 eV, but with an ε₂ of 64 that is too damped to count as a plasmon. The lowest zero that is sharp, or has little loss, is the plasmon at 14.34 eV.", "Up to 8 eV, the mean ε₂ of the transitions between bands has local peaks of 15 at 4.3 eV, 17 at 5.6 eV and 8.5 at 7.4 eV. For light polarised across c, the ε₂ of the transitions between bands is already over 1 at 0.3 eV, the lowest energy that is looked at, so no onset is given. A clear window, in which it stays under 1 just above the plasmon, is looked for only where the plasmon lies under 5 eV.", "At 633 nm, depending on the polarisation, it reflects 47% across c and 55% along c, a contrast of 8 points.", "Between 0.5 and 5 eV, a small sphere of it in water absorbs with its most prominent peak at 3.72 eV, where its cross-section for each volume is 34 μm² per μm³ and ε is 1.8 + 6.3i for the polarisation that absorbs most. By 5 eV that cross-section has risen further, to 42. The sphere's plasmon needs ε₁ near −3.5 and a small ε₂.", "From 1.12 eV to 1.43 eV, ε₁ is negative for one polarisation and positive for another, and that is the widest of several such stretches. But to count as hyperbolic it has to be larger in size than ε₂ in both, and no such range is 0.05 eV wide. Within that stretch it comes nearest at 1.28 eV, where ε is −3.1 + 30i across c and 6.0 + 25i along c."]}, "run_times": {"this_property": ["r²SCAN single point with independent-particle optics (8 atoms, 900 k-points, 96 bands, k·p interpolation between the k-points): 78 s on 4 vCPUs (AMD EPYC)."]}}